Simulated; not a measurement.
{"material": "amorphous SiO₂/largely crystalline HfO₂ with an oxide layer of 75% Ba and 25% Cs", "family": "dipole layers between amorphous silica and largely crystalline hafnia", "design": {"dopant": "Ba", "codopant": "Cs", "share": 25}, "added_cations_1e14_per_cm2": {"Ba": 5.44, "Cs": 1.81}, "method": "Learned potentials made this structure. NEP89 quenched the two films, and PET-MAD relaxed them, and then, with every mass set to 25 u, melted the middle of the stack at 5000 K, held it at 3200 K for 4.5 ps, cooled it to 1400 K in 9 ps and then to 100 K, and relaxed it. r²SCAN at 500 eV (PAW, Γ point, dipole correction) then relaxed it for up to 12 steps, towards 0.12 eV/Å. Atoms tagged 0 stayed where the potentials put them, and those tagged 2 moved as one body. The undoped stacks' and crystalline oxides' values were calculated beforehand in the DFT code, with the same PAW files. A threshold shift is the vacuum step of a blank, which is the same stack with a layer of HfO₂, less this stack's.", "check_against_measurements": "This method missed its check: for six elements, differences between mean shifts were 0.32 V off, where 0.25 was allowed and predicting no change gives 0.44. That supports a large change's direction, and not its size. The other quantities are unchecked. No measured shift was compared for Ba. No measured shift was compared for Cs.", "limits": "There is no silicon channel, gate metal or fixed charge, and the layer was put at the interface by hand. The potentials have no explicit long-range electrostatics. PET-MAD's energies favour large dipoles more than r²SCAN's do, so it probably exaggerates differences between layers. The slab's free faces can set its gap. The melt's height is fixed by an assumed volume for each oxide, which the added thickness mostly repeats.", "note": "This is one small glass. Its step scatters from glass to glass by 0.6 to 1.2 V, depending on the layer, so only the mean of many is a prediction. A state's shares are as the DFT code divides it among the atoms, and another division would give other shares.", "zero_of_the_shifts": "The blank only adds HfO₂ to HfO₂, which should shift nothing, yet its vacuum step lies 0.26 ± 0.05 V from that of the stack with no layer, for an unknown cause. So the zero of these shifts is unsure by about that much, and those from the blank were mostly more negative than the measured ones.", "threshold_shift_of_all_cells_V": {"mean": -1.542, "standard_error": 0.089, "cells": 127, "mean_from_the_stack_with_no_layer": -1.273}, "r2SCAN": {"vacuum_step_hafnia_less_silica_eV": -0.087, "slab_gap_eV": 3.578, "highest_filled_state_shares": {"O": 0.94, "Si": 0.02, "Hf": 0.01, "Cs": 0.0, "Ba": 0.03}, "lowest_empty_state_shares": {"O": 0.66, "Si": 0.13, "Hf": 0.01, "Cs": 0.07, "Ba": 0.12}, "threshold_shift_V": -1.209, "largest_force_left_eV_per_angstrom": 0.109, "dopants": {"Ba": {"effective_coordination_number": 4.86, "oxygen_bond_angstrom": 2.661, "share_of_its_oxygens_on_Si": 0.64, "share_of_its_oxygens_on_Hf": 0.52}, "Cs": {"effective_coordination_number": 5.16, "oxygen_bond_angstrom": 3.075, "share_of_its_oxygens_on_Si": 0.92, "share_of_its_oxygens_on_Hf": 0.17}}, "Si_O_Si_bridges": 41, "oxygens_on_one_Si": 14, "O_O_bonds": 0}, "structure_from_the_learned_potentials": {"cell_angstrom": [10.5, 10.5, 30.0], "elements": "O O Si O O O O Si O O O Si O O O Si O Si Si O O O O O O O Si O Si Si O O O Si O O Si O Si O Si O O O O Si O O Si O Si O O O O Si O O Si O O Si Si O O Si Si O Si Si O O O O Hf O O O O O O O O O Hf Hf O Hf Hf O O Hf O Hf O O O Hf O Hf Hf O O O O O O Hf Hf O O O Hf Hf O O Hf O Hf O O Hf O O O Hf O O O O Hf Hf O Hf O O O Hf O O O O Hf Hf Cs Ba O O Cs O Ba O Ba O Ba Ba O Ba O", "tags": "100010011000011001001011001001101010111110011001111100111000010011110011221211122212221211122112112121212221221112121211222212211112221121112121111111111111111", "positions_angstrom": [[2.326, 8.099, 11.763], [10.329, 9.98, 5.558], [3.38, 1.358, 6.261], [6.757, 5.049, 8.455], [3.587, 9.652, 10.11], [6.169, 8.656, 5.757], [4.841, 9.188, 7.94], [3.773, 3.798, 13.951], [1.2, 8.635, 15.334], [3.032, 5.545, 5.332], [8.821, 7.913, 5.634], [7.364, 7.682, 6.301], [7.902, 3.769, 6.486], [6.328, 9.116, 10.029], [6.293, 3.045, 17.032], [0.332, 0.782, 6.376], [10.494, 8.426, 7.666], [4.21, 2.071, 9.236], [10.331, 9.633, 8.755], [9.469, 2.91, 8.482], [4.654, 2.217, 19.046], [4.723, 3.605, 9.082], [5.37, 5.597, 10.764], [5.395, 0.947, 9.472], [10.488, 4.592, 6.778], [1.016, 7.548, 5.367], [9.956, 3.741, 9.835], [3.54, 8.05, 5.995], [9.413, 3.357, 6.921], [6.153, 4.81, 12.008], [4.905, 10.108, 18.972], [0.295, 0.471, 7.98], [10.24, 2.924, 11.133], [10.304, 8.426, 6.036], [7.516, 5.569, 12.408], [1.853, 0.997, 5.94], [2.183, 9.449, 10.97], [1.31, 7.41, 18.845], [5.58, 2.185, 15.852], [10.084, 6.171, 12.117], [4.887, 9.856, 17.332], [9.912, 2.078, 6.054], [6.963, 6.157, 5.997], [6.561, 3.557, 10.96], [0.836, 4.619, 9.267], [3.625, 4.202, 6.099], [1.872, 6.428, 7.498], [6.237, 8.972, 17.174], [7.688, 8.417, 9.409], [3.229, 2.116, 10.5], [5.919, 4.459, 9.686], [0.881, 9.458, 9.978], [3.558, 1.579, 7.868], [3.666, 2.724, 5.409], [9.135, 9.534, 14.832], [5.004, 9.842, 9.397], [4.261, 2.991, 15.276], [4.324, 0.111, 5.794], [2.386, 6.914, 6.014], [5.187, 4.408, 6.466], [7.48, 7.823, 7.9], [3.293, 1.454, 12.001], [4.714, 9.126, 6.338], [2.556, 3.998, 7.322], [2.157, 0.269, 11.993], [8.751, 6.046, 11.306], [10.1, 8.536, 15.633], [5.182, 4.338, 13.192], [6.7, 4.818, 6.843], [1.29, 4.928, 7.734], [8.15, 7.365, 10.528], [8.802, 9.62, 9.318], [6.506, 5.721, 24.603], [1.256, 8.475, 22.842], [3.024, 3.374, 19.464], [1.248, 5.747, 22.651], [2.956, 7.082, 20.742], [10.061, 1.89, 20.512], [8.155, 2.139, 18.942], [4.76, 8.477, 22.831], [4.758, 0.502, 22.646], [6.506, 0.471, 24.598], [10.0, 7.136, 20.622], [3.003, 5.722, 24.597], [10.008, 9.595, 23.14], [8.254, 1.758, 24.236], [3.005, 1.922, 20.94], [8.255, 7.007, 24.233], [1.281, 0.791, 20.546], [4.672, 4.725, 18.986], [2.966, 4.613, 21.024], [4.756, 1.76, 24.229], [4.754, 3.225, 22.84], [4.763, 0.848, 20.602], [6.53, 4.577, 20.884], [10.006, 8.16, 24.668], [4.781, 7.534, 19.07], [8.275, 0.828, 20.55], [6.504, 8.162, 24.655], [4.78, 6.036, 20.52], [4.756, 7.012, 24.224], [8.217, 7.398, 18.855], [6.504, 2.912, 24.664], [4.91, 0.745, 16.466], [1.252, 3.223, 22.84], [10.003, 5.718, 24.603], [8.262, 8.472, 22.842], [10.009, 8.674, 19.217], [10.001, 4.342, 23.133], [10.002, 2.91, 24.66], [8.256, 4.674, 18.795], [9.995, 4.619, 20.922], [8.306, 5.906, 20.457], [3.002, 4.343, 23.133], [10.032, 9.88, 20.968], [3.009, 8.161, 24.654], [2.972, 8.563, 19.333], [10.009, 0.469, 24.612], [10.036, 3.206, 18.862], [6.579, 7.09, 20.773], [3.003, 2.911, 24.66], [3.009, 9.594, 23.129], [8.261, 0.496, 22.655], [4.757, 5.747, 22.647], [1.306, 4.643, 18.886], [1.254, 1.758, 24.232], [3.01, 0.47, 24.597], [6.647, 1.767, 14.726], [8.231, 9.929, 19.114], [6.464, 9.859, 21.008], [6.449, 3.31, 19.162], [6.506, 4.343, 23.134], [8.252, 3.218, 22.84], [1.253, 7.009, 24.232], [1.309, 9.922, 19.064], [6.493, 1.909, 20.753], [8.253, 5.746, 22.651], [1.186, 5.963, 20.472], [1.52, 2.096, 18.893], [3.084, 9.849, 20.944], [1.251, 0.5, 22.651], [10.0, 9.139, 17.224], [6.512, 9.594, 23.129], [6.581, 8.592, 19.386], [10.16, 3.645, 13.864], [1.96, 5.706, 11.6], [3.442, 9.121, 17.205], [4.708, 0.863, 12.42], [3.868, 8.889, 14.006], [8.858, 4.942, 10.106], [1.753, 6.356, 16.388], [9.735, 6.928, 15.782], [1.491, 0.507, 16.688], [2.933, 2.747, 12.985], [7.094, 1.034, 12.272], [7.583, 6.197, 16.681], [10.11, 2.559, 17.042], [8.216, 0.618, 16.639], [2.814, 5.032, 14.243]]}, "structure_after_r2SCAN": {"cell_angstrom": [10.5, 10.5, 30.0], "elements": "O O Si O O O O Si O O O Si O O O Si O Si Si O O O O O O O Si O Si Si O O O Si O O Si O Si O Si O O O O Si O O Si O Si O O O O Si O O Si O O Si Si O O Si Si O Si Si O O O O Hf O O O O O O O O O Hf Hf O Hf Hf O O Hf O Hf O O O Hf O Hf Hf O O O O O O Hf Hf O O O Hf Hf O O Hf O Hf O O Hf O O O Hf O O O O Hf Hf O Hf O O O Hf O O O O Hf Hf Cs Ba O O Cs O Ba O Ba O Ba Ba O Ba O", "tags": "100010011000011001001011001001101010111110011001111100111000010011110011221211122212221211122112112121212221221112121211222212211112221121112121111111111111111", "positions_angstrom": [[2.444, 7.998, 11.579], [10.329, 9.98, 5.558], [3.38, 1.358, 6.261], [6.757, 5.049, 8.455], [3.584, 9.713, 10.02], [6.169, 8.656, 5.757], [4.841, 9.188, 7.94], [4.002, 3.704, 13.903], [1.786, 8.684, 14.864], [3.032, 5.545, 5.332], [8.821, 7.913, 5.634], [7.364, 7.682, 6.301], [7.902, 3.769, 6.486], [6.337, 9.11, 10.018], [7.036, 3.314, 16.566], [0.332, 0.782, 6.376], [10.494, 8.426, 7.666], [4.25, 2.053, 9.227], [10.331, 9.633, 8.755], [9.469, 2.91, 8.482], [5.399, 2.391, 18.548], [4.723, 3.605, 9.082], [5.449, 5.621, 10.744], [5.473, 0.957, 9.368], [10.488, 4.592, 6.778], [1.016, 7.548, 5.367], [9.944, 3.748, 9.822], [3.54, 8.05, 5.995], [9.413, 3.357, 6.921], [6.285, 4.819, 11.952], [5.703, 10.283, 18.482], [0.295, 0.471, 7.98], [10.064, 2.877, 11.116], [10.304, 8.426, 6.036], [7.63, 5.602, 12.345], [1.853, 0.997, 5.94], [2.23, 9.417, 10.935], [2.022, 7.59, 18.37], [6.229, 2.431, 15.475], [10.193, 6.207, 12.017], [5.664, 10.002, 16.857], [9.912, 2.078, 6.054], [6.963, 6.157, 5.997], [6.651, 3.577, 10.884], [0.863, 4.565, 9.267], [3.625, 4.202, 6.099], [1.872, 6.428, 7.498], [6.973, 9.056, 16.696], [7.695, 8.436, 9.393], [3.345, 2.063, 10.545], [5.919, 4.462, 9.669], [0.869, 9.49, 10.0], [3.558, 1.579, 7.868], [3.666, 2.724, 5.409], [9.765, 9.758, 14.353], [5.032, 9.862, 9.382], [4.708, 3.066, 15.227], [4.324, 0.111, 5.794], [2.386, 6.914, 6.014], [5.187, 4.408, 6.466], [7.48, 7.823, 7.9], [3.553, 1.282, 11.992], [4.714, 9.126, 6.338], [2.556, 3.998, 7.322], [2.338, 0.17, 12.023], [8.845, 6.093, 11.242], [10.684, 8.709, 15.155], [5.3, 4.398, 13.112], [6.7, 4.818, 6.843], [1.29, 4.928, 7.734], [8.207, 7.413, 10.508], [8.79, 9.657, 9.285], [7.253, 5.911, 24.111], [2.003, 8.665, 22.35], [3.763, 3.542, 18.963], [1.994, 5.937, 22.159], [3.682, 7.281, 20.252], [10.801, 2.066, 20.031], [8.884, 2.318, 18.469], [5.506, 8.667, 22.338], [5.505, 0.692, 22.153], [7.253, 0.661, 24.106], [10.739, 7.327, 20.151], [3.75, 5.912, 24.105], [10.755, 9.785, 22.648], [9.001, 1.948, 23.743], [3.747, 2.115, 20.441], [9.002, 7.197, 23.74], [2.026, 0.969, 20.042], [5.425, 4.912, 18.503], [3.71, 4.802, 20.515], [5.503, 1.95, 23.737], [5.501, 3.415, 22.348], [5.504, 1.033, 20.111], [7.273, 4.773, 20.403], [10.752, 8.35, 24.175], [5.515, 7.718, 18.597], [9.006, 1.012, 20.072], [7.25, 8.352, 24.162], [5.506, 6.222, 20.036], [5.502, 7.202, 23.732], [8.95, 7.581, 18.4], [7.25, 3.102, 24.172], [5.862, 0.889, 16.025], [1.998, 3.413, 22.347], [10.75, 5.908, 24.111], [9.008, 8.662, 22.35], [10.731, 8.859, 18.741], [10.748, 4.532, 22.64], [10.749, 3.1, 24.168], [8.993, 4.862, 18.316], [10.734, 4.802, 20.431], [9.048, 6.097, 19.98], [3.749, 4.533, 22.64], [10.776, 10.067, 20.47], [3.756, 8.351, 24.162], [3.69, 8.739, 18.832], [10.756, 0.659, 24.119], [10.758, 3.382, 18.406], [7.308, 7.28, 20.312], [3.75, 3.101, 24.167], [3.756, 9.784, 22.636], [9.008, 0.686, 22.162], [5.504, 5.937, 22.155], [2.014, 4.829, 18.402], [2.001, 1.948, 23.739], [3.757, 0.66, 24.104], [7.156, 2.212, 14.176], [8.954, 10.119, 18.635], [7.209, 10.058, 20.531], [7.193, 3.502, 18.714], [7.252, 4.533, 22.642], [8.999, 3.408, 22.348], [1.999, 7.199, 23.739], [2.038, 10.101, 18.552], [7.224, 2.104, 20.282], [9.0, 5.936, 22.158], [1.92, 6.147, 19.998], [2.249, 2.276, 18.399], [3.831, 10.038, 20.426], [1.998, 0.69, 22.158], [10.664, 9.338, 16.74], [7.259, 9.784, 22.637], [7.319, 8.769, 18.943], [10.049, 3.771, 13.9], [2.055, 5.634, 11.59], [4.192, 9.353, 16.702], [5.002, 0.676, 12.211], [4.408, 8.589, 13.62], [8.914, 5.012, 10.022], [2.036, 6.338, 16.058], [10.18, 7.14, 15.324], [2.183, 0.641, 16.131], [3.256, 2.482, 13.092], [7.516, 1.132, 11.906], [8.049, 6.426, 16.288], [10.813, 2.754, 16.573], [8.858, 0.77, 16.207], [2.937, 4.862, 14.1]]}, "run_times": ["melt and quench of 2 cells with the learned potential PET-MAD, 64 runs (159 atoms): 1,975 to 6,452 s each on 4 vCPUs (AMD EPYC, Intel Xeon).", "r²SCAN relaxation, 127 runs (159 atoms): 155 to 1,009 s each on 16 vCPUs (AMD EPYC, Intel Xeon).", "HSE06 single point, 4 runs (159 atoms): 439 to 896 s each on 16 vCPUs (AMD EPYC, Intel Xeon).", "r²SCAN relaxation (159 atoms): 468 s on 16 vCPUs (AMD EPYC)."]}